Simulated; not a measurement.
{"formula": "MgB4", "space_group": "Pnma", "property": "self-trapping of a carrier as a small polaron", "of": {"carrier": "hole"}, "method": {"name": "r²SCAN supercell at one k-point, searched from several distortions in PBEsol, with the carrier's self-interaction avoided by taking its energy from an orbital of the distorted, neutral cell and its forces from a run with a twentieth of it", "program": "VASP 6.6.1, with our DFT code for the permittivities", "known_error": "In 34 cases in oxides and halides, of which only three were free holes, it agreed with measurement on whether a carrier traps itself."}, "notes": ["A starting distortion around a single atom was calculated for B, and for no other element."], "caution": "The crystal's structure or ground state is in some doubt; see the notes after the results.", "values": {"trapping_energy_eV": 0.0}, "structure": {"cell": {"a": 5.483, "b": 4.38, "c": 7.398}, "sites": [["Mg", "4c", 0.043, 0.25, 0.1386], ["B", "4c", 0.0521, 0.25, 0.6478], ["B", "4c", 0.2214, 0.25, 0.8477], ["B", "8d", 0.1328, 0.0581, 0.4372]], "relaxed_in": "r²SCAN", "starting_structure": "a measured one from the Crystallography Open Database"}, "ground_state": {"method": "r²SCAN", "program": "our DFT code", "energy_above_hull_meV_per_atom": 0, "magnetic_order": "none"}, "notes_on_the_results": {"notes": ["The supercell has 120 atoms, and its images lie 10.2 Å apart. In that cell, at one k-point, VASP relaxed seven starting distortions with PBEsol, in which none bound the hole, and then the likeliest of them with r²SCAN. In r²SCAN, at that k-point, the undistorted cell's highest filled orbital is 88% on B and 12% on Mg, counting only what lies within spheres about the atoms.", "No self-trapped hole was found. From the likeliest starting structure it spread through the cell in both functionals, even when the forces that it exerts on the atoms were artificially increased. So the trapping energy is given as 0. A large polaron, wider than the cell, isn't ruled out.", "The remaining notes are on the crystal's structure and ground state.", "In r²SCAN, a gap as narrow as this crystal's is often half the real one, or less."]}, "run_times": {"this_property": ["Our DFT code, r²SCAN single point (20 atoms, 48 k-points): 4 s on 4 vCPUs (AMD EPYC).", "Our DFT code, r²SCAN DFPT Γ-point phonons, permittivity and Born charges with their ground state (20 atoms, 120 k-points, 1,568-point k-mesh for the field's response in a reduced basis): 3.5 min on 16 vCPUs (AMD EPYC)."]}}